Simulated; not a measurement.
{"formula": "TbOs2", "space_group": "P6_3/mmc", "property": "orbital make-up of the electronic states", "method": {"name": "r²SCAN, with Löwdin's projections of the states", "program": "our DFT code", "known_error": "In our tests on 61 crystals, our DFT code and VASP agreed within 0.05 eV on a centre and 1 point on a share nine times in ten, but another choice of orbitals often changes a share by 10 to 60% of itself, and typically moves a centre by 0.1 eV, or by 0.3 for an early metal's d and 0.7 for a metal's p."}, "notes": ["Our DFT code projects the states on free atoms' orbitals, made orthogonal by Löwdin's method, and our own script averages over energy, so counts and shares are approximate.", "A shell's centre is the mean energy of the middle 80% of its filled states, over all its element's atoms, and its marks are the means around their 10% and 90% points. Its count includes its share of the bonds, so a formally empty shell has one too.", "Energies are from the Fermi level, and states are counted down to −12 eV, or −17 for Tb 5d. A shell may have gaps between its marks, so its centre is a mean and needn't be a level. Weight in a distant band can pull a mark far out, and the centre too.", "Densities of states are of both spins, and are converged to about 5%, except beside narrow peaks and in dips. Those at the Fermi level are averaged over about 0.1 eV, so beside a steep edge they take in its tail.", "The rest of the states lies in shells that aren't named, such as most elements' outer s, or in no orbital, as between the atoms. Most metals' empty p shells aren't projected on, so their neighbours' counts and shares take in part of that weight.", "The d shell of Tb is wide enough to take in part of the neighbours' states, so its weight in the filled states and at the Fermi level can be too high.", "These states are calculated without spin–orbit coupling, which would split Os 5d.", "The remaining notes are on the crystal's structure and ground state.", "Tb is calculated as trivalent, with its 4f electrons held in the core, so their moment and levels are left out. Its PAW file is pslibrary's, regenerated with an added f projector that was set by agreement with VASP.", "The ground state's values with spin–orbit coupling are our DFT code's without it, plus the changes that VASP finds in r²SCAN, since our DFT code can't add it with our PAW files that hold 4f electrons in the core."], "structure": {"cell": {"a": 5.268, "c": 8.936}, "sites": [["Tb", "4f", "1/3", "2/3", 0.0654], ["Os", "2a", 0, 0, 0], ["Os", "6h", 0.8292, 0.6584, 0.25]], "relaxed_in": "r²SCAN", "starting_structure": "a calculated one from the Materials Project"}, "values": {"filled_shells": {"Tb 5d": {"electrons_per_atom": 2.2, "centre_eV": -2.73, "lower_mark_eV": -5.3, "upper_mark_eV": -0.6}, "Os 5d": {"electrons_per_atom": 6.9, "centre_eV": -2.98, "lower_mark_eV": -5.2, "upper_mark_eV": -0.7}}, "states_at_the_fermi_level_per_eV_per_atom": 0.99, "mean_states_per_eV_per_atom_in_ranges_from_the_fermi_level": {"−1.5 to 0 eV": 0.86, "−0.3 to 0 eV": 0.91, "0 to 0.3 eV": 0.84, "0 to 1.5 eV": 0.79}, "shares_at_the_fermi_level_percent": {"Os 5d": 79, "Tb 5d": 14, "the rest": 7}, "states_at_the_fermi_level_per_eV_per_atom_of_its_element": {"Tb 5d": 0.41, "Os 5d": 1.17}}, "ground_state": {"method": "r²SCAN", "program": "our DFT code", "energy_above_hull_meV_per_atom": 0, "magnetic_order_without_4f_moments": "none"}, "notes_on_the_results": {"notes": ["Within 1.5 eV of the Fermi level the density of states, per eV and atom and averaged over about 0.1 eV, is highest (1.56) at +1.45 eV. Within 1.5 eV of the Fermi level it is lowest (0.31) at +0.90 eV.", "The remaining notes are on the crystal's structure and ground state.", "An estimate puts this formula's other structure higher. It rests on a stored DFT result in VASP's r²SCAN+rVV10, shifted by a fit to the scale of our DFT code's r²SCAN. Only the shift depends on a structure that a learned potential relaxed."]}, "run_times": {"this_property": ["Our DFT code, r²SCAN single point with density of states (12 atoms, 256 k-points, 1,800-point k-mesh for the density of states): 23 s on 16 vCPUs (AMD EPYC)."]}}